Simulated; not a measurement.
{"formula": "Zr2PI2", "space_group": "P-3m1", "property": "Bader charges", "method": {"name": "r²SCAN+rVV10, with Bader's analysis of the density", "program": "our DFT code", "known_error": "In our tests on over 100 crystals, our DFT code's and VASP's mean charges of an element differed by 0.01 e in the median, and by about 0.3 e at most, in perchlorates, where our DFT code's match a calculation with all the electrons."}, "notes": ["A Bader charge is not an oxidation state: in a salt it's usually smaller, and in an alloy it also counts how the atoms share the space.", "Our own script averages the atoms' charges, and gives any maximum of the density on a bond between two like atoms of a non-metal or metalloid to those atoms.", "Electrons between the atoms, as in an electride, count as an atom's unless the density has a maximum there.", "The values leave out spin–orbit coupling."], "values": {"mean_charges_e": {"Zr": 1.62, "P": -1.98, "I": -0.63}, "mean_basin_volumes_Å3": {"Zr": 14.8, "P": 23.8, "I": 39.9}}, "structure": {"cell": {"a": 3.917, "c": 10.016}, "sites": [["Zr", "2d", "1/3", "2/3", 0.123], ["P", "1a", 0, 0, 0], ["I", "2d", "1/3", "2/3", 0.674]], "relaxed_in": "r²SCAN+rVV10", "starting_structure": "a calculated one from the Open Quantum Materials Database"}, "ground_state": {"method": "r²SCAN+rVV10", "program": "our DFT code", "energy_above_hull_meV_per_atom": 0, "magnetic_order": "none"}, "run_times": {"this_property": ["Our DFT code, r²SCAN+rVV10 single point with Bader charges (5 atoms, 845 k-points): 25 s on 4 vCPUs (Intel Xeon)."]}}